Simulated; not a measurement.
{"formula": "PdAu2Bi", "space_group": "F-43m", "property": "orbital make-up of the electronic states", "method": {"name": "r²SCAN, with Löwdin's projections of the states", "program": "our DFT code", "known_error": "In our tests on 61 crystals, our DFT code and VASP agreed within 0.05 eV on a centre and 1 point on a share nine times in ten, but another choice of orbitals often changes a share by 10 to 60% of itself, and typically moves a centre by 0.1 eV, or by 0.3 for an early metal's d and 0.7 for a metal's p."}, "notes": ["Our DFT code projects the states on free atoms' orbitals, made orthogonal by Löwdin's method, and our own script averages over energy, so counts and shares are approximate.", "A shell's centre is the mean energy of the middle 80% of its filled states, over all its element's atoms, and its marks are the means around their 10% and 90% points. Its count includes its share of the bonds, so a formally empty shell has one too.", "Energies are from the Fermi level, and states are counted down to −12 eV, or −17 for Bi 6s and Bi 6p. A shell may have gaps between its marks, so its centre is a mean and needn't be a level. Weight in a distant band can pull a mark far out, and the centre too.", "Densities of states are of both spins, and are converged to about 5%, except beside narrow peaks and in dips. Those at the Fermi level are averaged over about 0.1 eV, so beside a steep edge they take in its tail.", "The rest of the states lies in shells that aren't named, such as most elements' outer s, or in no orbital, as between the atoms. Most metals' empty p shells aren't projected on, so their neighbours' counts and shares take in part of that weight.", "These states are calculated without spin–orbit coupling, which would split Au 5d and Bi 6p."], "structure": {"cell": {"a": 6.766}, "sites": [["Pd", "4a", 0, 0, 0], ["Au", "4b", 0.5, 0.5, 0.5], ["Au", "4c", 0.25, 0.25, 0.25], ["Bi", "4d", 0.75, 0.75, 0.75]], "relaxed_in": "r²SCAN", "starting_structure": "a calculated one from the Open Quantum Materials Database"}, "values": {"filled_shells": {"Pd 4d": {"electrons_per_atom": 9.4, "centre_eV": -2.68, "lower_mark_eV": -4.7, "upper_mark_eV": -1.5}, "Au 5d": {"electrons_per_atom": 9.7, "centre_eV": -4.64, "lower_mark_eV": -6.0, "upper_mark_eV": -2.9}, "Bi 6s": {"electrons_per_atom": 1.9, "centre_eV": -11.23, "lower_mark_eV": -12.6, "upper_mark_eV": -2.9}, "Bi 6p": {"electrons_per_atom": 3.2, "centre_eV": -4.33, "lower_mark_eV": -7.1, "upper_mark_eV": -0.9}}, "states_at_the_fermi_level_per_eV_per_atom": 0.24, "mean_states_per_eV_per_atom_in_ranges_from_the_fermi_level": {"−1.5 to 0 eV": 0.37, "−0.3 to 0 eV": 0.22, "0 to 0.3 eV": 0.26, "0 to 1.5 eV": 0.44}, "shares_at_the_fermi_level_percent": {"Bi 6p": 34, "Pd 4d": 19, "Au 5d": 13, "Bi 6s": 2, "the rest": 32}, "states_at_the_fermi_level_per_eV_per_atom_of_its_element": {"Pd 4d": 0.19, "Au 5d": 0.063, "Bi 6s": 0.019, "Bi 6p": 0.33}}, "ground_state": {"method": "r²SCAN", "program": "our DFT code", "energy_above_hull_meV_per_atom": 122, "magnetic_order": "none"}, "notes_on_the_results": {"notes": ["Within 1.5 eV of the Fermi level the density of states, per eV and atom and averaged over about 0.1 eV, is highest (0.87) at the lower end of that range. Within 1.5 eV of the Fermi level it is lowest (0.21) at −0.20 eV."]}, "run_times": {"this_property": ["Our DFT code, r²SCAN single point with density of states (4 atoms, 9×9×9 k-mesh, 17×17×17 k-mesh for the density of states): 29 s on 4 vCPUs (Intel Xeon)."]}}